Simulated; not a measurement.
{"formula": "CaRu2Ga2B", "space_group": "P4/mmm", "property": "optical response and colour of a metal", "method": {"name": "r²SCAN", "program": "dft", "known_error": "In our tests on 21 metals, its reflectance near 633 nm missed the measured one by 4 percentage points in the median, but by 19 to 28 in copper, TiN and AuAl₂, and in an earlier test by 38 in VN."}, "notes": ["The spectrum is that of independent particles, without local fields or spin–orbit coupling. The free electrons' damping isn't calculated, but taken as 0.1 eV. The transitions between bands are smeared by 0.1 eV, and their lifetimes, which would smooth peaks and dips, are left out.", "A reflectance is a flat surface's at normal incidence, and the colour is that of its mirror reflection in daylight. They and ε are means over polarisations. The film is free-standing and has that mean ε, and the sunlight is AM1.5G. The sphere is far smaller than the wavelength, and a value for a range is a mean over photon energy.", "The lowest plasmon is taken as the first energy at which ε₁ rises through zero with an ε₂ under 2, or under 5 if that zero is sharp. The strongest peak of energy loss can lie far higher. Over 8 eV ε₁ often grazes zero, so the plasmon can be many eV wide, and another zero could have counted. Its energy hasn't been tested against measurement."], "values": {"unscreened_plasma_energy_of_free_electrons_eV": 4.1, "least_unscreened_plasma_energy_over_polarisations_eV": 3.89, "polarisation_of_plasmon_and_onset": "none, as they are those of the mean ε", "lowest_plasmon_eV": 15.02, "interband_onset_eV": null, "reflectance_percent": {"450 nm": 40, "550 nm": 41, "633 nm": 40, "650 nm": 40}, "permittivity_at_633_nm": {"ε1": 6.4, "ε2": 13}, "interband_ε2": {"0.5 eV": 14, "0.75 eV": 23, "1 eV": 26, "1.25 eV": 16, "1.5 eV": 12, "2 eV": 13, "3 eV": 11, "5 eV": 9.0}, "colour_CIELAB": {"L*": 70, "a*": -1, "b*": 2, "C*": 2}, "sunlight_absorbed_by_an_opaque_piece_percent": 52, "daylight_through_a_10_nm_film_percent": 34, "width_of_hyperbolic_range_eV": 0.0, "absorption_of_a_small_sphere_in_water_um2_per_um3": {"400 to 700 nm": 15, "700 to 1350 nm": 8.7}, "mean_interband_ε2_from_800_to_2500_nm": 19}, "structure": {"cell": {"a": 4.169, "c": 5.482}, "sites": [["Ca", "1a", 0, 0, 0], ["Ru", "2e", 0, 0.5, 0.5], ["Ga", "2h", 0.5, 0.5, 0.2327], ["B", "1b", 0, 0, 0.5]], "relaxed_in": "r²SCAN", "starting_structure": "a calculated one, made by putting other elements into a structure from the Materials Project or the Crystallography Open Database and relaxing it with the learned potential PET-OMat"}, "ground_state": {"method": "r²SCAN", "program": "dft", "energy_above_hull_meV_per_atom": 0, "magnetic_order": "none"}, "notes_on_the_results": {"notes": ["The free electrons' plasma energy is 4.10 eV (4.2 across c and 3.9 along c). The mean ε₁ first rises through zero at 1.52 eV, but with an ε₂ of 12 that is too damped to count as a plasmon. The lowest zero that is sharp, or has little loss, is the plasmon at 15.02 eV.", "Up to 8 eV, the mean ε₂ of the transitions between bands has local peaks of 27 at 0.9 eV and 14 at 2.1 eV. It is already over 1 at 0.3 eV, the lowest energy that is looked at, so no onset is given. A clear window, in which it stays under 1 just above the plasmon, is looked for only where the plasmon lies under 5 eV.", "At 633 nm, by axis, ε is 4.1 + 9.9i across c and 11 + 18i along c. Depending on the polarisation, it reflects 37% across c and 47% along c, a contrast of 11 points by the unrounded values.", "Between 0.5 and 5 eV, a small sphere of it in water absorbs with its most prominent peak at 1.54 eV, where its cross-section for each volume is 14 μm² per μm³ and ε is −0.58 + 9.0i for the polarisation that absorbs most. By 5 eV that cross-section has risen further, to 50. The sphere's plasmon needs ε₁ near −3.5 and a small ε₂.", "From 0.80 eV to 1.55 eV, ε₁ is negative for one polarisation and positive for another, and that is the widest of several such stretches. But to count as hyperbolic it has to be larger in size than ε₂ in both, and no such range is 0.05 eV wide. Within that stretch it comes nearest at 1.28 eV, where ε is −7.4 + 15i across c and 5.8 + 19i along c."]}, "run_times": {"this_property": ["r²SCAN single point with independent-particle optics (6 atoms, 640 k-points, 45 empty bands): 17 min on 4 vCPUs (AMD EPYC)."]}}